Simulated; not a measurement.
{"material": "amorphous SiO₂/largely crystalline HfO₂ with an oxide layer of 50% Sm and 50% V", "family": "dipole layers between amorphous silica and largely crystalline hafnia", "design": {"dopant": "Sm", "codopant": "V", "share": 50}, "added_cations_1e14_per_cm2": {"Sm": 3.63, "V": 3.63}, "method": "Learned potentials made this structure. NEP89 quenched the two films, and PET-MAD relaxed them, and then, with every mass set to 25 u, melted the middle of the stack at 5000 K, held it at 3200 K for 4.5 ps, cooled it to 1400 K in 9 ps and then to 100 K, and relaxed it. r²SCAN in our DFT code at 500 eV (PAW, Γ point, dipole correction) then relaxed it for up to 12 steps, towards 0.12 eV/Å. Atoms tagged 0 stayed where the potentials put them, and those tagged 2 moved as one body. The undoped stacks' and crystalline oxides' values were calculated beforehand in our DFT code, with the same PAW files. A threshold shift is the vacuum step of a blank, which is the same stack with a layer of HfO₂, less this stack's. The learned potential is poor for open 4f shells, so it melted Y in place of Sm, and only the DFT relaxation tells the two apart. There Sm is trivalent, with its 4f electrons held in the core, so their levels are left out of the gap.", "check_against_measurements": "This method missed its check: for six elements, differences between mean shifts were 0.32 V off, where 0.25 was allowed and predicting no change gives 0.44. That supports a large change's direction, and not its size. The other quantities are unchecked. No measured shift was compared for Sm. No measured shift was compared for V.", "limits": "There is no silicon channel, gate metal or fixed charge, and the layer was put at the interface by hand. The potentials have no explicit long-range electrostatics. PET-MAD's energies favour large dipoles more than r²SCAN's do, so it probably exaggerates differences between layers. The slab's free faces can set its gap. The melt's height is fixed by an assumed volume for each oxide, which the added thickness mostly repeats.", "note": "This is one small glass. Its step scatters from glass to glass by 0.6 to 1.2 V, depending on the layer, so only the mean of many is a prediction. A state's shares are as our DFT code divides it among the atoms, and another division would give other shares.", "caution": "Some of these results are doubtful; see the notes after them.", "zero_of_the_shifts": "The blank only adds HfO₂ to HfO₂, which should shift nothing, yet its vacuum step lies 0.26 ± 0.05 V from that of the stack with no layer, for an unknown cause. So the zero of these shifts is unsure by about that much, and those from the blank were mostly more negative than the measured ones. This layer's mean shift is negative from the blank and positive from the stack with no layer, so the calculation doesn't show which way it moves a threshold.", "threshold_shift_of_all_cells_V": {"mean": -0.241, "standard_error": 0.066, "cells": 127, "mean_from_the_stack_with_no_layer": 0.026}, "r2SCAN": {"vacuum_step_hafnia_less_silica_eV": -1.332, "slab_gap_eV": 2.085, "highest_filled_state_shares": {"O": 0.95, "Si": 0.0, "Hf": 0.05, "Sm": 0.0, "V": 0.0}, "lowest_empty_state_shares": {"O": 0.25, "Si": 0.0, "Hf": 0.03, "Sm": 0.01, "V": 0.71}, "threshold_shift_V": -0.595, "largest_force_left_eV_per_angstrom": 0.119, "dopants": {"Sm": {"effective_coordination_number": 5.45, "oxygen_bond_angstrom": 2.362, "share_of_its_oxygens_on_Si": 0.45, "share_of_its_oxygens_on_Hf": 0.68}, "V": {"effective_coordination_number": 3.91, "oxygen_bond_angstrom": 1.732, "share_of_its_oxygens_on_Si": 0.2, "share_of_its_oxygens_on_Hf": 0.53}}, "Si_O_Si_bridges": 40, "oxygens_on_one_Si": 16, "O_O_bonds": 0}, "structure_from_the_learned_potentials": {"cell_angstrom": [10.5, 10.5, 30.0], "elements": "O O O O Si O O Si Si Si O O Si O O O O Si Si O O O O O Si Si O Si O O O O O Si Si Si O Si Si Si Si O O O O O O Si O O O O O O O O O O Si Si Si O O Si O O Si O O O Si O O O O O Hf O O Hf O O O O Hf O O O O O O O Hf O Hf O Hf O O Hf O O Hf Hf Hf Hf O Hf Hf O O Hf O O Hf O O O O O O Hf Hf O Hf O O O O O Hf Hf Hf O O Hf O Hf O O Hf O O O O O O O O O Sm O V Sm V Sm O O V V O O O O O O O Sm", "tags": "101101000001100010010001011001010111111110001101100101011110111010010001211112222122122111112211122211121112211212122121211121121212222212211222111111111111111111111111", "positions_angstrom": [[1.95, 5.99, 10.712], [8.428, 9.501, 7.568], [1.093, 2.701, 9.838], [2.842, 1.236, 14.426], [6.46, 1.243, 6.092], [7.167, 7.126, 16.728], [7.334, 5.438, 5.808], [0.918, 10.482, 6.606], [5.293, 10.36, 8.336], [8.407, 6.592, 6.267], [3.147, 2.494, 6.175], [4.464, 2.926, 19.512], [8.45, 7.22, 10.841], [2.041, 4.934, 6.145], [6.105, 4.55, 8.058], [6.341, 0.931, 7.684], [5.187, 0.108, 9.92], [0.314, 2.493, 8.418], [7.405, 8.448, 8.264], [1.964, 10.258, 10.338], [0.814, 1.424, 7.328], [8.409, 8.034, 5.436], [5.873, 8.886, 7.875], [4.501, 5.126, 10.26], [0.693, 5.272, 7.012], [5.932, 1.417, 10.567], [5.762, 1.6, 12.155], [3.574, 0.929, 6.22], [9.287, 2.164, 8.811], [5.37, 2.739, 9.8], [3.861, 0.274, 7.695], [1.404, 9.746, 13.089], [2.281, 0.068, 5.708], [0.772, 9.589, 9.441], [3.436, 5.756, 11.287], [4.409, 4.551, 13.793], [7.146, 6.404, 11.411], [0.711, 6.544, 9.778], [9.03, 1.213, 10.097], [8.701, 6.854, 16.313], [2.164, 0.127, 11.912], [7.872, 6.982, 7.759], [10.147, 10.115, 5.657], [5.003, 0.852, 5.422], [6.196, 8.027, 13.283], [0.754, 8.117, 10.025], [0.218, 3.897, 7.677], [4.911, 4.352, 18.921], [7.688, 10.47, 15.636], [9.927, 5.966, 6.242], [1.153, 6.205, 8.24], [9.195, 8.051, 12.016], [7.592, 0.254, 5.431], [8.758, 7.645, 14.856], [3.555, 4.084, 8.185], [7.472, 1.033, 10.3], [4.358, 6.989, 11.805], [3.186, 4.377, 21.071], [0.575, 2.67, 11.427], [6.264, 4.364, 6.426], [5.889, 6.746, 12.419], [9.904, 10.366, 9.824], [9.636, 6.228, 10.181], [4.898, 4.13, 9.099], [0.517, 3.987, 12.295], [6.743, 2.852, 5.977], [3.355, 4.049, 6.56], [1.608, 1.635, 12.141], [0.94, 9.397, 7.81], [4.732, 4.597, 5.871], [8.635, 9.6, 5.959], [7.767, 8.327, 9.835], [4.574, 9.551, 22.763], [4.872, 4.328, 17.256], [0.794, 9.786, 18.948], [6.079, 7.884, 19.543], [0.12, 4.985, 17.933], [7.343, 0.805, 24.523], [2.045, 9.549, 22.557], [0.803, 2.551, 24.145], [7.343, 7.807, 24.534], [9.385, 0.89, 17.039], [7.343, 4.3, 24.529], [4.9, 4.305, 24.571], [3.194, 5.618, 17.008], [4.9, 7.799, 24.574], [4.578, 2.553, 22.758], [5.765, 9.544, 17.232], [2.377, 2.059, 18.317], [8.597, 4.306, 20.934], [1.014, 4.402, 19.837], [8.466, 7.878, 20.854], [6.048, 2.552, 24.152], [9.822, 9.551, 22.766], [10.244, 8.336, 13.604], [4.308, 7.35, 17.074], [2.311, 2.705, 20.36], [4.901, 0.804, 24.574], [7.294, 6.06, 22.574], [6.047, 9.551, 24.155], [7.79, 2.332, 18.64], [3.337, 7.77, 20.927], [7.363, 0.528, 17.696], [0.798, 6.052, 24.148], [9.14, 2.549, 20.09], [2.219, 9.361, 20.431], [8.494, 0.767, 20.92], [3.46, 7.802, 23.043], [6.042, 6.052, 24.155], [1.664, 6.399, 18.302], [3.725, 0.156, 12.315], [8.707, 7.803, 23.056], [1.445, 4.687, 16.428], [7.293, 9.553, 22.57], [9.932, 8.133, 19.069], [4.577, 6.054, 22.755], [10.155, 4.305, 24.576], [8.166, 2.526, 15.242], [2.096, 7.805, 24.521], [6.122, 0.273, 19.421], [9.823, 6.055, 22.762], [2.197, 6.052, 20.335], [7.299, 9.634, 20.484], [3.078, 0.759, 20.795], [3.463, 4.303, 23.04], [9.951, 10.313, 14.399], [9.928, 7.539, 17.16], [2.05, 2.554, 22.557], [3.668, 9.354, 18.832], [2.096, 4.299, 24.514], [7.65, 5.992, 20.353], [3.465, 0.802, 23.04], [8.711, 4.304, 23.055], [10.156, 0.803, 24.574], [9.826, 2.555, 22.762], [0.802, 9.549, 24.147], [0.835, 7.741, 20.478], [8.713, 0.803, 23.052], [2.096, 0.8, 24.511], [5.725, 5.388, 13.371], [0.663, 1.15, 18.063], [2.047, 6.058, 22.561], [10.154, 7.8, 24.578], [7.298, 2.558, 22.568], [0.479, 1.672, 20.117], [3.837, 5.569, 19.058], [0.814, 6.784, 13.94], [0.307, 2.067, 14.947], [3.546, 5.249, 14.994], [10.119, 3.055, 18.187], [4.359, 1.072, 18.315], [5.945, 1.767, 17.014], [1.285, 0.67, 14.725], [7.117, 3.677, 16.916], [4.998, 8.392, 18.252], [1.314, 4.763, 14.102], [6.424, 4.842, 19.244], [8.427, 9.519, 18.797], [4.588, 1.229, 13.473], [9.025, 1.086, 15.336], [9.192, 6.123, 19.128], [3.259, 4.722, 12.578], [5.329, 0.21, 14.47], [4.701, 3.0, 14.087], [1.452, 0.143, 16.333], [9.614, 1.939, 11.417], [8.972, 5.218, 16.485], [6.56, 8.636, 15.203]]}, "structure_after_r2SCAN": {"cell_angstrom": [10.5, 10.5, 30.0], "elements": "O O O O Si O O Si Si Si O O Si O O O O Si Si O O O O O Si Si O Si O O O O O Si Si Si O Si Si Si Si O O O O O O Si O O O O O O O O O O Si Si Si O O Si O O Si O O O Si O O O O O Hf O O Hf O O O O Hf O O O O O O O Hf O Hf O Hf O O Hf O O Hf Hf Hf Hf O Hf Hf O O Hf O O Hf O O O O O O Hf Hf O Hf O O O O O Hf Hf Hf O O Hf O Hf O O Hf O O O O O O O O O Sm O V Sm V Sm O O V V O O O O O O O Sm", "tags": "101101000001100010010001011001010111111110001101100101011110111010010001211112222122122111112211122211121112211212122121211121121212222212211222111111111111111111111111", "positions_angstrom": [[1.985, 6.013, 10.697], [8.428, 9.501, 7.568], [1.085, 2.686, 9.849], [2.958, 1.482, 14.343], [6.46, 1.243, 6.092], [7.41, 6.855, 16.49], [7.334, 5.438, 5.808], [0.918, 10.482, 6.606], [5.293, 10.36, 8.336], [8.407, 6.592, 6.267], [3.147, 2.494, 6.175], [4.579, 3.245, 19.35], [8.498, 7.273, 10.819], [2.041, 4.934, 6.145], [6.105, 4.55, 8.058], [6.341, 0.931, 7.684], [5.194, 0.111, 9.919], [0.314, 2.493, 8.418], [7.405, 8.448, 8.264], [2.007, 10.358, 10.27], [0.814, 1.424, 7.328], [8.409, 8.034, 5.436], [5.873, 8.886, 7.875], [4.54, 5.158, 10.242], [0.693, 5.272, 7.012], [5.954, 1.421, 10.544], [5.879, 1.653, 12.139], [3.574, 0.929, 6.22], [9.287, 2.164, 8.811], [5.352, 2.736, 9.799], [3.861, 0.274, 7.695], [1.548, 9.701, 12.957], [2.281, 0.068, 5.708], [0.807, 9.621, 9.436], [3.474, 5.797, 11.259], [4.479, 4.667, 13.746], [7.198, 6.444, 11.367], [0.751, 6.581, 9.772], [9.032, 1.213, 10.089], [8.989, 7.051, 16.129], [2.209, 0.19, 11.851], [7.872, 6.982, 7.759], [10.147, 10.115, 5.657], [5.003, 0.852, 5.422], [6.246, 8.143, 13.159], [0.85, 8.153, 10.036], [0.218, 3.897, 7.677], [5.097, 4.672, 18.824], [7.764, 10.719, 15.493], [9.927, 5.966, 6.242], [1.153, 6.205, 8.24], [9.257, 8.111, 11.975], [7.592, 0.254, 5.431], [8.887, 8.018, 14.8], [3.555, 4.084, 8.185], [7.479, 1.0, 10.255], [4.394, 7.044, 11.75], [3.385, 4.701, 20.951], [0.538, 2.692, 11.425], [6.264, 4.364, 6.426], [5.935, 6.826, 12.343], [9.933, 10.375, 9.847], [9.674, 6.284, 10.159], [4.898, 4.13, 9.099], [0.524, 4.034, 12.248], [6.743, 2.852, 5.977], [3.355, 4.049, 6.56], [1.498, 1.618, 12.203], [0.94, 9.397, 7.81], [4.732, 4.597, 5.871], [8.635, 9.6, 5.959], [7.789, 8.37, 9.826], [4.753, 9.88, 22.649], [5.076, 4.648, 17.161], [0.914, 10.142, 18.876], [6.253, 8.172, 19.417], [0.39, 5.275, 17.871], [7.522, 1.134, 24.409], [2.224, 9.878, 22.443], [0.982, 2.88, 24.031], [7.522, 8.136, 24.421], [9.482, 1.228, 16.865], [7.521, 4.629, 24.415], [5.078, 4.634, 24.458], [3.418, 5.922, 16.9], [5.078, 8.128, 24.46], [4.757, 2.882, 22.644], [5.966, 9.826, 17.187], [2.457, 2.378, 18.201], [8.795, 4.652, 20.834], [1.224, 4.737, 19.733], [8.648, 8.204, 20.732], [6.227, 2.881, 24.038], [10.0, 9.88, 22.652], [10.389, 8.537, 13.476], [4.614, 7.667, 16.885], [2.483, 3.018, 20.246], [5.08, 1.133, 24.46], [7.473, 6.389, 22.46], [6.225, 9.88, 24.041], [7.938, 2.621, 18.588], [3.516, 8.111, 20.811], [7.516, 0.874, 17.609], [0.976, 6.381, 24.034], [9.269, 2.87, 20.03], [2.366, 9.694, 20.314], [8.658, 1.065, 20.819], [3.639, 8.131, 22.929], [6.221, 6.382, 24.041], [1.878, 6.754, 18.17], [3.763, 0.386, 12.22], [8.886, 8.132, 22.942], [1.782, 4.797, 16.515], [7.471, 9.882, 22.456], [10.088, 8.468, 18.964], [4.756, 6.383, 22.641], [10.334, 4.634, 24.462], [8.346, 2.8, 14.956], [2.275, 8.134, 24.407], [6.254, 0.595, 19.321], [10.002, 6.384, 22.648], [2.408, 6.39, 20.226], [7.452, 9.976, 20.372], [3.23, 1.076, 20.682], [3.642, 4.632, 22.926], [10.118, 10.718, 14.188], [10.032, 7.902, 17.059], [2.228, 2.883, 22.443], [3.786, 9.631, 18.689], [2.275, 4.628, 24.4], [7.847, 6.312, 20.238], [3.644, 1.131, 22.926], [8.89, 4.633, 22.941], [10.335, 1.132, 24.46], [10.004, 2.884, 22.648], [0.98, 9.878, 24.033], [1.011, 8.047, 20.351], [8.892, 1.132, 22.938], [2.275, 1.129, 24.397], [5.801, 5.488, 13.314], [0.743, 1.498, 17.957], [2.226, 6.387, 22.447], [10.333, 8.129, 24.465], [7.477, 2.887, 22.454], [0.614, 2.028, 20.02], [4.057, 5.927, 18.949], [0.838, 6.964, 13.952], [0.539, 2.486, 14.952], [3.68, 5.462, 14.918], [10.204, 3.396, 18.109], [4.467, 1.387, 18.038], [6.191, 2.126, 16.834], [1.369, 1.047, 14.666], [7.395, 4.124, 16.741], [5.148, 8.69, 18.172], [1.249, 4.844, 14.16], [6.603, 5.132, 19.193], [8.574, 9.849, 18.689], [4.669, 1.365, 13.428], [9.05, 1.299, 15.159], [9.352, 6.419, 18.966], [3.314, 4.772, 12.552], [5.332, 0.298, 14.442], [4.821, 3.128, 14.055], [1.535, 0.45, 16.254], [9.57, 1.978, 11.406], [9.561, 5.494, 16.142], [6.606, 8.679, 15.161]]}, "notes_on_the_results": {"known_limit": "Where our DFT code holds a lanthanide's 4f shell in the core, it uses pslibrary's PAW files with an added f projector. That projector was set by agreement with VASP, so a repeat in VASP isn't wholly independent. "}, "run_times": ["melt and quench of 2 cells with the learned potential PET-MAD, 64 runs (168 atoms): 2,203 to 5,305 s each on 4 vCPUs (AMD EPYC, Intel Xeon).", "r²SCAN relaxation in our DFT code, 128 runs (168 atoms): 153 to 782 s each on 16 vCPUs (AMD EPYC, Intel Xeon).", "HSE06 single point in our DFT code, 4 runs (168 atoms): 536 to 917 s each on 16 vCPUs (AMD EPYC)."]}